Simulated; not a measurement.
{"material": "amorphous SiO₂/largely crystalline HfO₂ with an oxide layer of 75% U and 25% Al", "family": "dipole layers between amorphous silica and largely crystalline hafnia", "design": {"dopant": "U", "codopant": "Al", "share": 25}, "added_cations_1e14_per_cm2": {"Al": 1.81, "U": 5.44}, "method": "Learned potentials made this structure. NEP89 quenched the two films, and PET-MAD relaxed them, and then, with every mass set to 25 u, melted the middle of the stack at 5000 K, held it at 3200 K for 4.5 ps, cooled it to 1400 K in 9 ps and then to 100 K, and relaxed it. r²SCAN at 500 eV (PAW, Γ point, dipole correction) then relaxed it for up to 12 steps, towards 0.12 eV/Å. Atoms tagged 0 stayed where the potentials put them, and those tagged 2 moved as one body. The undoped stacks' and crystalline oxides' values were calculated beforehand in the DFT code, with the same PAW files. A threshold shift is the vacuum step of a blank, which is the same stack with a layer of HfO₂, less this stack's.", "check_against_measurements": "This method missed its check: for six elements, differences between mean shifts were 0.32 V off, where 0.25 was allowed and predicting no change gives 0.44. That supports a large change's direction, and not its size. The other quantities are unchecked. Measured with Al alone, in other stacks: +40 mV for each 10¹⁴/cm² (Suarez-Segovia et al., IEEE Electron Device Letters), and +0.12 V for 0.56 nm of its oxide (Zheng et al., IEEE Transactions on Electron Devices, 2022). No measured shift was compared for U.", "limits": "There is no silicon channel, gate metal or fixed charge, and the layer was put at the interface by hand. The potentials have no explicit long-range electrostatics. PET-MAD's energies favour large dipoles more than r²SCAN's do, so it probably exaggerates differences between layers. The slab's free faces can set its gap. The melt's height is fixed by an assumed volume for each oxide, which the added thickness mostly repeats.", "note": "This is one small glass. Its step scatters from glass to glass by 0.6 to 1.2 V, depending on the layer, so only the mean of many is a prediction. A state's shares are as the DFT code divides it among the atoms, and another division would give other shares.", "zero_of_the_shifts": "The blank only adds HfO₂ to HfO₂, which should shift nothing, yet its vacuum step lies 0.26 ± 0.05 V from that of the stack with no layer, for an unknown cause. So the zero of these shifts is unsure by about that much, and those from the blank were mostly more negative than the measured ones. This layer's mean shift is negative from the blank and positive from the stack with no layer, so the calculation doesn't show which way it moves a threshold.", "threshold_shift_of_all_cells_V": {"mean": -0.113, "standard_error": 0.063, "cells": 118, "mean_from_the_stack_with_no_layer": 0.161}, "r2SCAN": {"vacuum_step_hafnia_less_silica_eV": -0.366, "slab_gap_eV": 0.781, "highest_filled_state_shares": {"Si": 0.0, "O": 0.94, "Hf": 0.06, "U": 0.0, "Al": 0.0}, "lowest_empty_state_shares": {"Si": 0.0, "O": 0.09, "Hf": 0.0, "U": 0.9, "Al": 0.0}, "threshold_shift_V": -0.794, "largest_force_left_eV_per_angstrom": 0.094, "dopants": {"Al": {"effective_coordination_number": 4.17, "oxygen_bond_angstrom": 1.811, "share_of_its_oxygens_on_Si": 0.11, "share_of_its_oxygens_on_Hf": 0.89}, "U": {"effective_coordination_number": 4.34, "oxygen_bond_angstrom": 1.996, "share_of_its_oxygens_on_Si": 0.22, "share_of_its_oxygens_on_Hf": 0.39}}, "Si_O_Si_bridges": 44, "oxygens_on_one_Si": 8, "O_O_bonds": 0}, "structure_from_the_learned_potentials": {"cell_angstrom": [10.5, 10.5, 31.0], "elements": "Si Si O O Si O Si O Si Si O O O O O O Si O O Si O O Si O O O O O Si O O O O Si O O Si Si O O Si O Si Si O O Si Si O O O O O O Si O O O O O O O Si O O Si O Si Si O O Si O O O O O O Hf O Hf O O O Hf O O O O O O O Hf O O Hf O O O Hf O Hf Hf Hf Hf O Hf O Hf Hf O Hf O O O O O Hf O O Hf Hf O O Hf Hf O O O O O O O O O Hf Hf O O O Hf O Hf Hf U O O O Al O O U O Al U O O U O O O O O O U O U O O O O O O", "tags": "01010000111000011101111001001111111001100001110001010110001110011110111022211112211121111122122211112122122121122121211221212111121112221121111211111111111111111111111111111", "positions_angstrom": [[4.026, 0.804, 6.406], [7.949, 3.662, 12.21], [7.85, 9.579, 5.56], [7.718, 6.597, 10.209], [6.425, 9.243, 6.318], [7.815, 1.216, 8.774], [9.622, 6.257, 6.235], [5.628, 2.714, 9.054], [4.766, 7.804, 11.079], [2.764, 2.527, 10.782], [1.22, 5.432, 11.901], [0.784, 2.546, 5.715], [5.471, 4.987, 5.766], [0.204, 5.222, 5.535], [9.85, 6.064, 7.854], [5.337, 7.64, 9.558], [6.816, 1.954, 9.853], [1.855, 10.036, 9.908], [6.724, 6.075, 7.827], [6.382, 6.42, 9.329], [10.373, 4.352, 9.941], [3.59, 3.866, 10.483], [0.361, 4.125, 11.469], [9.876, 7.841, 5.888], [8.093, 5.905, 5.726], [4.378, 9.352, 11.31], [2.8, 4.302, 5.654], [1.184, 4.244, 7.728], [7.468, 6.734, 11.819], [7.265, 2.656, 13.265], [1.526, 6.295, 9.449], [2.209, 2.066, 9.359], [4.796, 5.875, 15.037], [4.731, 4.026, 9.333], [5.657, 5.14, 9.985], [3.598, 0.368, 7.94], [8.024, 10.09, 8.684], [1.894, 6.628, 11.01], [5.963, 7.325, 12.076], [4.524, 2.376, 6.25], [1.084, 0.961, 6.018], [5.212, 10.276, 5.934], [9.383, 9.387, 6.13], [8.671, 9.399, 11.626], [5.963, 0.478, 16.646], [3.678, 1.416, 11.459], [1.238, 4.073, 6.116], [2.177, 0.593, 8.728], [4.113, 4.438, 7.907], [9.453, 4.576, 20.027], [6.049, 7.687, 5.919], [3.476, 6.833, 11.253], [2.629, 0.649, 5.538], [6.076, 0.819, 10.734], [1.749, 6.469, 18.262], [6.734, 9.429, 7.92], [9.28, 9.691, 7.735], [1.032, 0.646, 7.606], [7.593, 3.072, 10.726], [1.418, 2.848, 11.677], [9.579, 3.678, 12.302], [10.432, 10.447, 5.437], [4.257, 4.004, 6.35], [1.871, 10.323, 12.636], [7.561, 5.243, 12.458], [1.206, 9.597, 11.353], [10.151, 10.001, 11.405], [0.467, 5.274, 8.748], [4.876, 0.346, 11.712], [8.543, 7.879, 12.264], [1.209, 7.998, 11.457], [6.55, 6.152, 6.233], [5.532, 9.785, 24.751], [7.998, 8.366, 23.408], [2.982, 9.909, 24.864], [8.235, 1.421, 18.246], [0.6, 1.626, 18.56], [0.292, 1.094, 22.825], [0.64, 1.167, 20.603], [0.005, 9.937, 24.907], [9.834, 1.362, 24.554], [2.449, 3.486, 16.572], [0.186, 8.29, 22.793], [4.129, 3.483, 20.845], [9.601, 4.7, 24.422], [8.071, 9.383, 10.118], [7.999, 1.959, 15.787], [5.416, 8.374, 22.629], [2.694, 1.129, 19.783], [0.268, 4.726, 22.817], [3.093, 6.566, 24.792], [8.022, 4.514, 23.238], [4.667, 1.648, 20.441], [0.597, 3.025, 24.701], [8.467, 6.392, 24.882], [6.753, 9.97, 23.181], [4.597, 8.542, 18.42], [7.893, 10.455, 12.531], [5.972, 6.288, 18.965], [0.283, 8.163, 20.683], [5.562, 1.31, 22.946], [5.677, 8.27, 20.423], [4.237, 8.248, 24.303], [1.927, 3.021, 23.175], [3.017, 9.499, 19.303], [2.75, 8.276, 22.888], [1.638, 9.972, 23.258], [9.569, 5.769, 15.211], [4.289, 1.062, 24.555], [6.203, 2.522, 17.154], [1.265, 1.202, 16.065], [9.659, 8.041, 24.459], [0.407, 6.452, 24.763], [4.55, 10.034, 20.53], [2.827, 4.814, 22.948], [4.565, 2.095, 18.369], [5.814, 1.752, 25.563], [5.065, 5.215, 20.784], [6.882, 4.333, 20.546], [8.684, 2.972, 25.263], [6.963, 6.34, 23.365], [7.935, 5.95, 19.534], [8.072, 0.882, 23.833], [6.92, 6.725, 21.254], [4.356, 4.949, 24.457], [8.095, 10.486, 19.768], [2.931, 2.349, 14.019], [7.148, 9.656, 21.26], [0.556, 6.577, 17.115], [3.513, 3.026, 24.626], [9.186, 1.661, 20.754], [1.115, 6.389, 21.222], [7.764, 9.659, 15.069], [5.585, 6.778, 24.739], [2.767, 1.158, 23.034], [1.72, 6.476, 23.194], [5.062, 6.517, 17.164], [1.495, 5.108, 19.069], [6.045, 4.305, 25.243], [1.627, 9.828, 21.134], [2.541, 1.733, 17.781], [6.614, 1.589, 20.104], [8.108, 3.023, 19.745], [6.874, 2.819, 24.324], [7.1, 0.755, 14.311], [5.303, 0.356, 13.259], [0.471, 3.33, 14.448], [9.992, 3.353, 16.94], [5.886, 9.376, 17.36], [6.98, 9.185, 18.762], [6.099, 7.964, 16.349], [9.788, 1.309, 16.826], [10.235, 8.394, 14.846], [0.647, 4.726, 20.654], [1.248, 1.47, 13.871], [4.145, 6.973, 20.682], [1.246, 3.07, 21.142], [0.647, 4.708, 15.879], [2.859, 10.334, 17.554], [2.264, 5.301, 14.792], [10.001, 0.882, 14.151], [7.456, 3.866, 18.049], [1.635, 7.916, 19.088], [3.113, 6.437, 17.421], [9.196, 7.754, 16.121], [9.634, 9.874, 17.042], [4.013, 4.144, 15.168], [8.339, 6.845, 17.503], [9.997, 9.929, 19.914], [5.101, 4.398, 17.018], [5.405, 5.087, 22.764], [5.352, 2.645, 15.262], [9.166, 7.38, 20.019]]}, "structure_after_r2SCAN": {"cell_angstrom": [10.5, 10.5, 31.0], "elements": "Si Si O O Si O Si O Si Si O O O O O O Si O O Si O O Si O O O O O Si O O O O Si O O Si Si O O Si O Si Si O O Si Si O O O O O O Si O O O O O O O Si O O Si O Si Si O O Si O O O O O O Hf O Hf O O O Hf O O O O O O O Hf O O Hf O O O Hf O Hf Hf Hf Hf O Hf O Hf Hf O Hf O O O O O Hf O O Hf Hf O O Hf Hf O O O O O O O O O Hf Hf O O O Hf O Hf Hf U O O O Al O O U O Al U O O U O O O O O O U O U O O O O O O", "tags": "01010000111000011101111001001111111001100001110001010110001110011110111022211112211121111122122211112122122121122121211221212111121112221121111211111111111111111111111111111", "positions_angstrom": [[4.026, 0.804, 6.406], [8.029, 3.725, 12.19], [7.85, 9.579, 5.56], [7.738, 6.653, 10.188], [6.425, 9.243, 6.318], [7.815, 1.216, 8.774], [9.622, 6.257, 6.235], [5.628, 2.714, 9.054], [4.794, 7.84, 11.096], [2.815, 2.53, 10.799], [1.254, 5.471, 11.915], [0.784, 2.546, 5.715], [5.471, 4.987, 5.766], [0.204, 5.222, 5.535], [9.85, 6.064, 7.854], [5.353, 7.672, 9.57], [6.838, 1.977, 9.856], [1.893, 10.02, 9.903], [6.724, 6.075, 7.827], [6.392, 6.447, 9.326], [10.421, 4.342, 9.963], [3.612, 3.879, 10.475], [0.429, 4.142, 11.49], [9.876, 7.841, 5.888], [8.093, 5.905, 5.726], [4.465, 9.39, 11.408], [2.8, 4.302, 5.654], [1.184, 4.244, 7.728], [7.512, 6.8, 11.798], [7.359, 2.786, 13.318], [1.508, 6.32, 9.458], [2.214, 2.048, 9.402], [5.189, 6.147, 15.335], [4.752, 4.042, 9.328], [5.68, 5.157, 9.979], [3.598, 0.368, 7.94], [8.024, 10.09, 8.684], [1.906, 6.672, 11.01], [5.984, 7.313, 12.079], [4.524, 2.376, 6.25], [1.084, 0.961, 6.018], [5.212, 10.276, 5.934], [9.383, 9.387, 6.13], [8.698, 9.493, 11.646], [6.31, 0.55, 16.827], [3.741, 1.449, 11.508], [1.238, 4.073, 6.116], [2.177, 0.593, 8.728], [4.113, 4.438, 7.907], [9.865, 4.757, 20.238], [6.049, 7.687, 5.919], [3.493, 6.878, 11.239], [2.629, 0.649, 5.538], [6.127, 0.86, 10.777], [2.152, 6.574, 18.412], [6.734, 9.429, 7.92], [9.28, 9.691, 7.735], [1.032, 0.646, 7.606], [7.626, 3.095, 10.736], [1.504, 2.885, 11.733], [9.652, 3.688, 12.331], [10.432, 10.447, 5.437], [4.257, 4.004, 6.35], [1.9, 10.423, 12.613], [7.665, 5.307, 12.421], [1.237, 9.642, 11.361], [10.185, 10.044, 11.377], [0.467, 5.274, 8.748], [4.954, 0.394, 11.787], [8.543, 7.971, 12.266], [1.244, 8.041, 11.502], [6.55, 6.152, 6.233], [5.964, 9.964, 24.995], [8.43, 8.545, 23.652], [3.415, 10.088, 25.108], [8.634, 1.471, 18.36], [0.95, 1.716, 18.684], [0.706, 1.266, 23.032], [1.066, 1.325, 20.8], [0.438, 10.116, 25.151], [10.266, 1.542, 24.798], [2.843, 3.634, 16.702], [0.639, 8.452, 23.038], [4.581, 3.646, 21.008], [10.033, 4.879, 24.665], [8.062, 9.445, 10.149], [8.269, 2.066, 15.844], [5.821, 8.595, 22.839], [3.067, 1.267, 19.916], [0.699, 4.91, 23.035], [3.526, 6.746, 25.036], [8.454, 4.693, 23.481], [5.056, 1.816, 20.546], [1.03, 3.204, 24.945], [8.899, 6.571, 25.126], [7.186, 10.15, 23.425], [5.013, 8.643, 18.429], [8.002, 10.582, 12.598], [6.466, 6.448, 19.187], [0.785, 8.33, 20.939], [5.994, 1.489, 23.189], [6.106, 8.463, 20.702], [4.669, 8.428, 24.546], [2.359, 3.2, 23.419], [3.428, 9.608, 19.413], [3.182, 8.455, 23.132], [2.071, 10.151, 23.502], [9.745, 5.86, 15.502], [4.721, 1.242, 24.799], [6.56, 2.582, 17.313], [1.594, 1.347, 16.159], [10.091, 8.22, 24.703], [0.839, 6.631, 25.007], [4.959, 10.188, 20.6], [3.26, 4.993, 23.191], [4.899, 2.236, 18.5], [6.247, 1.932, 25.807], [5.506, 5.386, 21.023], [7.323, 4.516, 20.739], [9.117, 3.151, 25.507], [7.395, 6.52, 23.608], [8.418, 6.188, 19.904], [8.505, 1.061, 24.077], [7.291, 6.899, 21.526], [4.789, 5.129, 24.7], [8.551, 10.637, 20.012], [3.19, 2.436, 14.069], [7.567, 9.878, 21.496], [1.021, 6.656, 17.16], [3.945, 3.206, 24.87], [9.598, 1.831, 20.861], [1.608, 6.55, 21.428], [7.991, 9.915, 15.115], [6.018, 6.958, 24.983], [3.199, 1.337, 23.278], [2.152, 6.655, 23.438], [5.528, 6.721, 17.444], [1.817, 5.257, 19.246], [6.477, 4.484, 25.487], [2.081, 9.992, 21.343], [2.878, 1.838, 17.919], [7.008, 1.768, 20.204], [8.498, 3.208, 19.879], [7.306, 2.998, 24.567], [7.24, 0.941, 14.38], [5.414, 0.478, 13.333], [0.727, 3.588, 14.509], [10.35, 3.397, 17.053], [6.394, 9.491, 17.574], [7.394, 9.337, 19.02], [6.882, 8.036, 16.646], [10.108, 1.385, 16.943], [10.186, 8.41, 14.923], [1.063, 4.894, 20.899], [1.566, 1.588, 13.965], [4.58, 7.162, 20.827], [1.669, 3.232, 21.346], [0.912, 4.865, 15.965], [3.214, 10.454, 17.683], [2.624, 5.432, 14.941], [10.353, 1.006, 14.253], [7.81, 3.895, 18.163], [2.03, 8.035, 19.212], [3.56, 6.487, 17.639], [9.349, 7.859, 16.369], [9.976, 9.923, 17.178], [4.371, 4.417, 15.479], [8.934, 6.986, 17.956], [10.447, 10.072, 20.126], [5.462, 4.579, 17.231], [5.838, 5.252, 22.994], [5.613, 2.777, 15.475], [9.566, 7.607, 20.528]]}, "run_times": ["melt and quench of 2 cells with the learned potential PET-MAD, 64 runs (173 atoms): 2,999 to 6,741 s each on 4 vCPUs (AMD EPYC, Intel Xeon).", "r²SCAN relaxation, 126 runs (173 atoms): 633 to 6,068 s each on 16 vCPUs (AMD EPYC, Intel Xeon).", "HSE06 single point, 4 runs (173 atoms): 687 to 966 s each on 16 vCPUs (AMD EPYC, Intel Xeon)."]}